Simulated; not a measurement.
{"fragment": "Mo(C2H5)", "formula": "MoC2H5", "face": "Mo(110)", "about": "Part of a network of reactions for the thermal atomic layer deposition of Mo on itself. The slab was cut from the crystal at rev-vdW-DF2's lattice (a = 3.149 Å), and is 6.7 Å thick, with its lowest 50% of atoms held. In rev-vdW-DF2's tests of this slab with Cl, CO and an adatom, a finer k-mesh than the energies' moved an energy of adsorption by up to 0.03 eV (1.5%), a wider cell (where the site was the same) by 0.02 eV (0.8%), and more held layers by 0.02 eV (0.9%), where the percentages are of those energies' mean size. ", "method": "Plane-wave PAW DFT. rev-vdW-DF2 made the structures and vibrations, from starts that learned potentials proposed, and r²SCAN+rVV10, optB88-vdW and RPBE are single points on those structures. optB88-vdW is close kin to rev-vdW-DF2, so their agreement shows little, and RPBE has no dispersion, so it binds large fragments too weakly. A star marks what is adsorbed. Each fragment is alone in its cell on a clean face, where a film that grows is crowded and rough. Energies are electronic, with no zero-point energy unless they say so. The slab is Mo64, with its lowest 32 atoms held, in a cell of 1.12 nm² by 25 Å, with a dipole correction. Its k-mesh is 2×2 shifted for structures and 3×3 for energies, which are extrapolated from a Gaussian smearing of 0.2 eV. Each energy had a search for lower electronic states. rev-vdW-DF2's also tested for a magnet, and the other methods have spin only where it found one. Free molecules and solids were relaxed in rev-vdW-DF2 too, in cells and meshes of their own, and each method has one cutoff for them and the slab. Atoms count as bonded within 1.22 times the sum of their covalent radii plus 0.1 Å, and hollows of different stacking aren't told apart. Wavenumbers are with the slab held still, so by the reduced mass the stretch of a bond to one of its atoms is too low, by up to about half where that atom is much the lighter.", "search": "The learned potential PET-MAD relaxed 112 starts, which were made by docking it at random sites. It then tried 64 changes to the lowest. Another learned potential relaxed 144 more starts. DFT relaxed 5 of the proposed structures.", "known_errors": ["Against 9 binding energies of H, O and small molecules on Ru, Rh and Ir, derived from measurements, the mean absolute error was 0.33 eV (29% of the mean size) in rev-vdW-DF2, 0.49 (43%) in r²SCAN+rVV10, 0.33 (29%) in optB88-vdW and 0.29 (25%) in RPBE. In rev-vdW-DF2, all of them were too strong. RPBE's error is mostly that of NH₃ and two alkanes, which it binds too weakly or not at all. In rev-vdW-DF2, 7 differences between them of over 0.2 eV (0.61 on average) were 25% off, and 100% had the right sign. So rev-vdW-DF2 missed our pass mark (0.2 eV and 25%, with differences under 50% off and 85% right in sign). Trends between faces are barely tested. No measured case had a halogen, a precursor or a large ligand, or was on Mo or a compound.", "In all 26 whole reactions that were checked against tabulated enthalpies (of metal halides, carbonyls and RuO₄), all four methods put the way from the gaseous precursor to the film too far uphill, by a mean 1.6 to 1.9 eV a molecule (47% to 57% of the mean size). Their spread doesn't show this error, and how it's shared among the steps is unknown.", "A random 75 early fragments were searched again, about three times as hard and from another seed. In rev-vdW-DF2 that found a state over 0.1 eV lower (3% of a mean formation energy) in 6 of them, by at most 0.8 eV. The larger ones among them had had about 50 to 65 starts on PET-MAD, where later ones have 112."], "first_starts_that_became_something_else_on_PET-MAD": {"Mo* + C2H5*": 2}, "formation_energy_eV": {"reaction": "Mo(solid) + 2 CH4(g) → Mo(C2H5)* + 1.5 H2(g)", "rev-vdW-DF2": 1.88, "r²SCAN+rVV10": 1.96, "optB88-vdW": 1.83, "RPBE": 2.52, "range": "0.69 eV, 34% of their mean size (0.13 eV without RPBE)", "signs": "agree"}, "in_rev-vdW-DF2": {"bonded": "Mo to 4 Mo; C to 1 Mo; H to 1 Mo", "bonds_to_the_slab_Å": {"Mo1–Mo(s)": [2.37, 2.54, 2.85, 2.9], "C2–Mo(s)": [2.42], "H3–Mo(s)": [2.11]}, "own_bonds_Å": {"Mo1–C2": 2.17, "C2–H3": 1.14, "C2–H4": 1.1, "Mo1–C5": 2.6, "C2–C5": 1.52, "C5–H6": 1.1, "C5–H7": 1.1, "C5–H8": 1.14}, "bader_charge_e": -0.16, "bader_charges_e": {"Mo1": 0.23, "C2": -0.38, "H3": -0.02, "H4": 0.03, "C5": -0.02, "H6": 0.03, "H7": 0.03, "H8": -0.05}, "work_function_eV": {"clean": 4.84, "with_it": 4.11}, "d_band_centre_of_the_bonded_atoms_when_clean_eV": -0.21, "largest_move_of_a_slab_atom_Å": 0.16, "wavenumbers_cm-1": "76 79 108 129 193 209 243 275 428 552 875 924 978 1110 1153 1322 1368 1371 1445 2476 2600 2948 2962 3014", "poses_and_their_eV_above_it_on_the_structures_mesh": [["Mo to 4 Mo; C to 1 Mo; H to 1 Mo", 0.0], ["Mo to 4 Mo; C to 1 Mo", 0.12], ["Mo to 4 Mo; C to 2 Mo; H to 1 Mo", 0.19], ["Mo to 4 Mo; C to 1 Mo", 0.32]], "structure_Å": "Mo1 0.00 0.00 1.90; C2 -1.81 0.98 2.57; H3 -2.62 1.64 2.10; H4 -2.37 0.17 3.06; C5 -0.95 1.80 3.52; H6 -0.89 2.86 3.21; H7 -1.30 1.73 4.56; H8 0.13 1.47 3.56; Mo(s) -1.02 -1.43 0.06; Mo(s) -1.94 1.16 0.15; Mo(s) 1.68 -1.44 0.03; Mo(s) 0.83 1.21 0.04"}, "run_times": ["a search for a fragment's poses with the learned potential PET-MAD (72 atoms): 559 s on 16 vCPUs (Intel Xeon).", "relaxations with a learned potential, and not DFT (72 atoms): 23 s on one shared H100.", "rev-vdW-DF2 relaxation of a slab, 6 runs (64 to 72 atoms): 29 to 603 s each on 16 vCPUs (AMD EPYC, Intel Xeon).", "rev-vdW-DF2 single point on a slab, with a search for lower electronic states, 3 runs (64 to 72 atoms): 20 to 406 s each on 16 vCPUs (AMD EPYC, Intel Xeon).", "r²SCAN+rVV10 single point on a slab, with a search for lower electronic states, 2 runs (64 to 72 atoms): 166 to 517 s each on 16 vCPUs (AMD EPYC, Intel Xeon).", "optB88-vdW single point on a slab, with a search for lower electronic states, 2 runs (64 to 72 atoms): 41 to 57 s each on 16 vCPUs (AMD EPYC).", "RPBE single point on a slab, with a search for lower electronic states, 2 runs (64 to 72 atoms): 45 to 107 s each on 16 vCPUs (AMD EPYC, Intel Xeon).", "rev-vdW-DF2 force constants of an adsorbate by finite differences in the DFT code, 2 runs (72 atoms): 1,100 to 1,345 s each on 16 vCPUs (Intel Xeon)."]}